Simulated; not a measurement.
{"formula": "RbCuC2", "space_group": "P4/mmm", "property": "band gap", "method": {"name": "HSE06, without phonons or spin–orbit coupling, but for the values that name the coupling", "program": "dft", "known_error": "In our tests on 80 compounds of Cu or Ag, HSE06 missed the measured gap by 0.35 eV on average, and was usually too narrow."}, "notes": ["The remaining notes are on the crystal's structure and ground state.", "A real form can lie above another if it is made at high pressure or temperature. DFT can also misrank two forms, as r²SCAN puts rutile above anatase, and hcp Co above bcc."], "structure": {"cell": {"a": 4.504, "c": 4.905}, "sites": [["Rb", "1a", 0, 0, 0], ["Cu", "1d", 0.5, 0.5, 0.5], ["C", "2h", 0.5, 0.5, 0.1271]], "relaxed_in": "r²SCAN", "starting_structure": "a measured one from the Crystallography Open Database"}, "values": {"band_gap_eV": 2.98, "gap_type": "indirect", "valence_top_at": "Z", "conduction_bottom_at": "A", "least_direct_gap_eV": 3.11, "least_direct_gap_at": "A", "band_gap_with_spin_orbit_eV": 2.93}, "ground_state": {"method": "r²SCAN", "program": "dft", "energy_above_hull_meV_per_atom": 271, "band_gap_eV": 1.95, "magnetic_order": "none"}, "notes_on_the_results": {"notes": ["The gap with spin–orbit coupling is HSE06's, less the 0.05 eV that the coupling takes from the gap in r²SCAN on this structure.", "The remaining notes are on the crystal's structure and ground state.", "Another structure of this formula, a measured one (COD 1536170) in space group P4_2/mmc, lies 7 meV per atom below the crystal."]}, "run_times": {"this_property": ["HSE06 single point with band energies (4 atoms, 5×5×5 k-mesh, bands at 4 k-points): 8 s on 16 vCPUs (Intel Xeon).", "r²SCAN+SOC single point with band energies (4 atoms, 5×5×5 k-mesh, with a search for the band edges over many further k-points): 3 s on 16 vCPUs (AMD EPYC).", "Together these used 2.9 vCPU-minutes.", "Of these, the runs added for a study of the band edges with spin–orbit coupling (methods run: r²SCAN+SOC) used 48 vCPU-seconds.", "A calculation may also rest on runs that weren't added for it."]}}